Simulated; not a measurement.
{"formula": "LaCO", "space_group": "C2/m", "property": "lattice thermal conductivity", "of": {"temperature_K": 300}, "method": {"name": "the phonons' Boltzmann equation with three-phonon, four-phonon and isotope scattering, and wave-like tunnelling between branches, on forces from r²SCAN", "program": "The DFT code, phono3py 4.13 and FourPhonon 1.3, with our own scripts for the force constants", "known_error": "In our tests near 300 K, some in PBEsol, crystals that were too anharmonic for this method or had imaginary modes came out at 0.3 to 4 times the measured value."}, "notes": ["The crystal is taken as perfectly ordered, and any mixing of its elements on one kind of site, as in a solid solution, would usually lower the conductivity, and greatly if their masses differ widely.", "Wavevectors q are in the reciprocal axes of the conventional cell.", "The remaining notes are on the crystal's structure and ground state.", "The gap in r²SCAN is typically 20 to 30% too narrow, by our tests."], "caution": "Some of these results are doubtful; see the notes after them.", "values": {"conductivity_W_per_m_K": null}, "structure": {"cell": {"a": 7.087, "b": 4.003, "c": 7.351, "beta": 95.47}, "sites": [["La", "4i", 0.184, 0, 0.2077], ["C", "4i", 0.4594, 0, 0.5718], ["O", "4i", 0.1524, 0, 0.8794]], "relaxed_in": "r²SCAN", "starting_structure": "a calculated one from the Materials Project"}, "ground_state": {"method": "r²SCAN", "program": "dft", "energy_above_hull_meV_per_atom": 34, "magnetic_order": "none"}, "notes_on_the_results": {"notes": ["The conductivity isn't settled, since the calculation gives its phonons a mean width of 20.1% of their frequencies, counting none as over 100%, which is too wide for the method, whose limit is 8%. That width may be the method's error, since the crystal has stiff bonds, with phonons up to 1920 cm⁻¹, and where such bonds swing, as in a molecular ion, this method can overstate four-phonon scattering. Without four-phonon scattering, whose calculated rates are unsure once they are so high, the mean width would be 1.8%. The fitted force constants give no imaginary phonon.", "The solution itself came to 2.41 W/(m K), as a mean over directions. That and the figures below may be far off, and count as no values. In our tests, crystals that were too anharmonic mostly came out at 0.4 to 0.9 times their measured conductivities, but CuI at 4 times. The force constants were fitted to the forces in 244 randomly displaced supercells, with Born charges found by perturbation theory with r²SCAN.", "By direction, the solution came to 3.15 W/(m K) along a, 2.61 along b and 1.55 along c, and its principal values are 1.40, 2.61 and 3.21. The lowest lies 11° from the normal to a and b.", "The heat capacity is 1.98 MJ/(m³ K). In displacements as large as classical thermal motion's, the cubic forces are 17% of the harmonic ones. The strongest bonds set that figure, which says little of a loosely held atom. Over all the modes, most of which carry little heat, the phonons' widths are on average 20.1% of their frequencies, and would be 1.8% without four-phonon scattering. Four-phonon collisions make 57% of the scattering of those that carry the heat.", "Half of the heat is carried by phonons below 83 cm⁻¹, and nine tenths below 162, in a spectrum that reaches 1920 and whose widest gap runs from 525 to 1919. Half is carried by free paths of over 7.4 nm, in modes that hold 2.4% of the heat capacity. Half is carried by phonons that are faster than 2.7 km/s, and half by those that live longer than 2.9 ps. These medians follow whichever modes still carry the heat, so more scattering can raise them. Those figures are of the mean over directions. In the worst one, half of the heat is carried by modes that hold 0.54% of the heat capacity, and the carriers' velocities have a median component that way of 1.5 km/s, and their lifetimes a median of 4.0 ps. In the best, those are 1.2%, 2.3 km/s and 3.0 ps.", "By frequency, in steps of 50 cm⁻¹ from zero, the shares of the heat are 32, 29, 27, 5, 0, 1 and 2%, with 4% above 350. By branch, counted from the lowest at each wavevector, the first 6 carry 8, 34, 26, 11, 12 and 1%, and the other 12 together 7%.", "These are the 8 modes with the largest shares of the heat on this mesh of 1,890 wavevectors, each with its number of equivalent wavevectors, its frequency, speed and lifetime, and their joint share: branch 3 at q = (1/9, 0, 0), ×2, 30 cm⁻¹, 5.6 km/s, 50 ps, 5.3%; branch 2 at q = (0, 1/15, 0), ×2, 16 cm⁻¹, 2.8 km/s, 94 ps, 2.7%; branch 3 at q = (0, 0, 1/7), ×2, 32 cm⁻¹, 5.1 km/s, 18 ps, 2.1%; branch 3 at q = (1/9, 1/15, 0), ×4, 42 cm⁻¹, 5.4 km/s, 10 ps, 1.9%; branch 2 at q = (1/9, 0, 0), ×2, 15 cm⁻¹, 2.9 km/s, 51 ps, 1.4%; branch 2 at q = (1/9, 1/15, 0), ×4, 23 cm⁻¹, 3.0 km/s, 22 ps, 1.3%; branch 2 at q = (1/9, 1/15, −1/7), ×4, 27 cm⁻¹, 2.9 km/s, 20 ps, 1.1%; branch 3 at q = (2/9, 0, 0), ×2, 58 cm⁻¹, 5.3 km/s, 12 ps, 0.9%. The modes nearest Γ also stand for the longer waves that the mesh misses, so their shares, and those of the lowest frequencies, depend on the mesh. The four-phonon rates are sampled at random, so the lifetime and share of a mode that is scattered mostly that way can be far off.", "It would be the same with one isotope of each element, and 1% lower by relaxation times, which treat every collision as resisting the flow. Tunnelling between modes gives 17% of it, or 0.41 W/(m K), which is left out of the shares of the heat above. Our own correction for the longest sound waves, which phono3py's mesh samples poorly, gives 7% of the conductivity. In grains of 100 nm, whose walls scatter every phonon, it is 2.04 W/(m K), or 85% as much. Of the heat in those grains, tunnelling aside, half is carried below 94 cm⁻¹ and nine tenths below 176, and the lowest three branches carry 64%. With the bulk crystal's tunnelling, the conductivity within such a grain is 2.57 W/(m K) along a, 2.26 along b and 1.37 along c. Tunnelling isn't calculated again for the mean values with one isotope of each element and in grains, but is held at 0.41 W/(m K). No value is given without four-phonon scattering, since it came out over three times as high or unphysical, as can happen where a mode has almost no three-phonon decay on the mesh.", "By the fitted force constants, the lowest optical mode at Γ is 91 cm⁻¹, moving the atoms mostly along b, with 92% of its kinetic energy on La; and the lowest mode of the waves that double the cell, at q = (0, 0, 1/2), is 30 cm⁻¹, moving the atoms mostly along b, with 84% of its kinetic energy on La. Under 40 cm⁻¹ the fit can be off by tens of cm⁻¹, and can hide a weak instability.", "At 300 K its phonons are strongly damped. Heat then also shifts their frequencies, which is left out, and can change the value by a third or more. The widths and the four-phonon share may be too high, and the conductivity too low, since the crystal has stiff bonds, with phonons up to 1920 cm⁻¹, and where such bonds swing, as in a molecular ion, this method can overstate four-phonon scattering.", "A separate calculation of its harmonic spectrum, by frozen waves, found no imaginary mode at its own wavevectors."]}, "run_times": {"this_property": ["Drawing of randomly displaced supercells: 1 s on 4 vCPUs (AMD EPYC).", "r²SCAN single point, 248 runs: from 6 s (18 atoms, 2×2×2 k-mesh) to 21 s (30 atoms, 12 k-points) on 4 vCPUs (AMD EPYC), summing to 50 min.", "r²SCAN DFPT permittivity and Born charges with their ground state (6 atoms, 96 k-points, further k-points of its own for the field's response): 7 s on 16 vCPUs (AMD EPYC).", "phono3py and FourPhonon, phonon Boltzmann transport with three-phonon scattering and randomly sampled four-phonon processes, after a fit of force constants to given forces (6 atoms, 1,890 three-phonon q-points): 6.0 min on 16 vCPUs (Intel Xeon).", "Together these used 4.9 vCPU-hours."]}}